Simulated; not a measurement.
{"formula": "WRu7", "space_group": "P-6m2", "property": "a calculation that gave no result", "of": {"calculation": "a search for hops corrected by DFT", "settings": {"ion": "Ru", "by": "interstitial", "directions": 1}}, "method": {"name": "a search for hops corrected by DFT, for the crystal as relaxed in r²SCAN", "program": "UPET 0.3.1, and the DFT code"}, "structure": {"cell": {"a": 5.44, "c": 4.299}, "sites": [["W", "1a", 0, 0, 0], ["Ru", "1d", "1/3", "2/3", 0.5], ["Ru", "3j", 0.4966, 0.5034, 0], ["Ru", "3k", 0.8309, 0.1691, 0.5]], "relaxed_in": "r²SCAN", "starting_structure": "an ordered model of a disordered alloy, made by putting other elements into a structure from the Materials Project or the Crystallography Open Database and relaxing it with the learned potential PET-OMat"}, "ground_state": {"method": "r²SCAN", "program": "dft", "energy_above_hull_meV_per_atom": 0, "magnetic_order": "none"}, "notes_on_the_results": {"notes": ["No barrier is given for interstitial Ru, since DFT didn't settle the saddle in 10 steps from the learned potential's structure. The search ran in the learned potential PET-OMat, in a supercell of 48 atoms that repeats every 8.6 Å, with the crystal's lattice held. The interstitial is neutral, since the crystal is a metal. As the potential relaxes it in this supercell, without DFT, the interstitial can rest in several forms. Form A is at (0.56, 0.13, 0.35), with 4 Ru at 2.19 to 2.43 Å, 4 more Ru at 2.65 to 2.81 Å and 2 W at 3.14 Å. Form B, which is 0.06 eV higher, is a pair of Ru atoms 2.15 Å apart that share one Ru1 site. Form C, which is 0.06 eV higher, is at (0.05, 0.45, 0.34), with 4 Ru at 2.19 to 2.36 Å, 1 more Ru at 2.75 Å and 1 W at 2.79 Å. Form D, which is 0.18 eV higher, is a pair of Ru atoms 2.18 Å apart that share one Ru2 site. In r²SCAN, form B is the lowest, and form A is 0.02 eV higher and form C is 0.06 eV higher. Energies are counted from the interstitial's lowest form, and the potential's values, in the same supercell, are in brackets. Those, and the lengths of the hops, come from structures that the potential relaxed and DFT didn't. The interstitial's hops calculated in r²SCAN are one from form C to form C, in which 2 atoms move together, by 1.52 and 1.52 Å, with its saddle at 0.20 eV (0.16); one from form A to form C, of 0.90 Å, at 0.29 eV (0.14); one from form B to form C, of 1.06 Å, at 3.22 eV (0.09). DFT's steps broke off before they had settled the saddle at 0.29 eV and the saddle at 3.22 eV, so each of those energies is only the last step's, and is no result. The potential's own energies, on structures that it relaxed and DFT didn't, give 0.16 eV in this supercell. DFT has no energy for the saddle that limits the path, and each figure that it has comes from a run that broke down, so it is no result. Within one search, any second potential only recalculates the energies, with no atom moved, and its figures aren't given here."]}, "run_times": {"this_calculation": ["The learned potential PET-MAD, relaxations and nudged elastic bands for an interstitial's hops (49 atoms, at least 18 paths, minima and saddles relaxed again with 289 atoms): 50 min on 16 vCPUs (AMD EPYC).", "The learned potential PET-OMat, relaxations and nudged elastic bands for an interstitial's hops (49 atoms, at least 22 paths, minima and saddles relaxed again with 289 atoms): 31 min on 16 vCPUs (AMD EPYC).", "The learned potential PET-OMat, finite-difference Hessian to precondition DFT's steps, 6 runs (49 atoms): 33 to 35 s each on 4 vCPUs (AMD EPYC), summing to 3.4 min.", "r²SCAN single point, 32 runs (49 atoms, 5×5×5 k-mesh): 85 s to 5.4 min each on 16 vCPUs, summing to 98 min.", "Together these used 48 vCPU-hours."]}}